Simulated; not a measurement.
{"formula": "Cs2MoCl6", "space_group": "Fm-3m", "property": "effective masses", "method": {"name": "r²SCAN+U+rVV10 without spin–orbit coupling or phonons, as the bare bands' conductivity masses, averaged over each edge's carriers at 300 K", "program": "The DFT code and BoltzTraP2 26.3.1"}, "notes": ["The distance to the next band is the least at one k-point, among the states within 0.1 eV of the edge.", "The masses are averaged over magnetic domains.", "A density-of-states mass is that of one band with both spins which would hold as many carriers.", "The moments are held in their order, which a real crystal may have lost at 300 K. Another order, even of nearly the same energy, can halve or double a heavy mass.", "These masses can depend strongly on the U, and with the same U two codes differed by a quarter in one of our tests. Real carriers in such a crystal may hop as small polarons, which are left out.", "The remaining notes are on the crystal's structure and ground state.", "r²SCAN+U+rVV10 can choose the wrong magnetic order, or give one to a crystal that really has none."], "caution": "Some of these results are doubtful; see the notes after them.", "structure": {"cell": {"a": 10.196}, "sites": [["Cs", "8c", 0.25, 0.25, 0.25], ["Mo", "4a", 0, 0, 0], ["Cl", "24e", 0.2356, 0, 0]], "relaxed_in": "r²SCAN+U+rVV10 (U = 2.7 eV on Mo)", "starting_structure": "a measured one from the Crystallography Open Database"}, "values": {"electron_mass_mₑ": 6.7, "electron_density_of_states_mass_mₑ": 3.7, "effective_density_of_conduction_states_at_300_K_per_cm3": 1.8e+20, "conduction_bottom_at": "Γ", "distance_to_the_next_conduction_band_of_its_spin_eV": 2.38, "distance_to_the_conduction_bottom_of_the_other_spin_eV": 1.17, "hole_mass_mₑ": 3.4, "hole_density_of_states_mass_mₑ": 3.9, "effective_density_of_valence_states_at_300_K_per_cm3": 2e+20, "valence_top_at": "X", "distance_to_the_next_valence_band_of_its_spin_eV": 0.13, "distance_to_the_valence_top_of_the_other_spin_eV": 0.66}, "ground_state": {"method": "r²SCAN+U+rVV10", "program": "dft", "energy_above_hull_meV_per_atom": 0, "magnetic_order": "ferromagnetic", "kind_of_order_is_decided_in_this_method": false}, "notes_on_the_results": {"notes": ["The remaining notes are on the crystal's structure and ground state.", "The magnetic order is undecided, since the lowest states are too close to rank with confidence. The spins lie 7.2 Å or more apart and hardly couple, so they would be paramagnetic at all but the lowest temperatures.", "The gap depends on the order: in r²SCAN+U+rVV10 and on the same k-points, another state, with opposed spins and no net moment, has a gap that is 0.14 eV wider.", "The gap in r²SCAN+U+rVV10 may be too narrow, but a U on Mo or W can also open a gap in a crystal that is really a metal."], "on_the_method": {"known_error": "We have no test on magnets or on bands as narrow as its electrons' and holes', whose masses depend strongly on the functional and the U, and whose real carriers often hop as small polarons."}}, "run_times": {"this_property": ["r²SCAN+U+rVV10 single point with band energies, 5 runs (9 atoms, 6×6×6 k-mesh, spin-polarised): from 9 s (bands at 32 k-points) to 23 s (bands at 320 k-points) on 16 vCPUs (AMD EPYC), summing to 82 s.", "BoltzTraP2, band interpolation and Boltzmann transport (9 atoms, 3 bands, 221 irreducible k-points): 4 s on 4 vCPUs (AMD EPYC).", "Together these used 22 vCPU-minutes."]}}